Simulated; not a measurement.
{"formula": "C15H14Cl2CuN6O2", "space_group": "P-1", "property": "effective masses", "method": {"name": "r²SCAN+rVV10 without spin–orbit coupling or phonons, as the bare bands' conductivity masses, averaged over each edge's carriers at 300 K", "program": "The DFT code and BoltzTraP2 26.3.1"}, "notes": ["A carrier's mass is the harmonic mean over directions.", "The distance to the next band is the least at one k-point, among the states within 0.1 eV of the edge.", "A density-of-states mass is that of one band with both spins which would hold as many carriers.", "The moments are held in their order, which a real crystal may have lost at 300 K. Another order, even of nearly the same energy, can halve or double a heavy mass.", "Values are capped at 50 mₑ. A heavier mass is only rough, and the interpolation's noise can make it far too light.", "Coordinates of k are in the reciprocal axes of the conventional cell.", "The remaining notes are on the crystal's structure and ground state.", "Without a U, the gap in r²SCAN+rVV10 of a compound with moments on an open d shell can be several times too narrow.", "r²SCAN+rVV10 can choose the wrong magnetic order, or give one to a crystal that really has none."], "caution": "Some of these results are doubtful; see the notes after them.", "values": {"electron_mass_mₑ": "over 50", "electron_masses_by_direction_mₑ": {"along c": "over 50", "at 22° from [110]": "over 50", "at 6° from [1−10]": "over 50"}, "electron_density_of_states_mass_mₑ": 12, "effective_density_of_conduction_states_at_300_K_per_cm3": 9.9e+20, "conduction_bottom_at": "zone-boundary point k = (0.5, 0, −0.5)", "distance_to_the_next_conduction_band_of_its_spin_eV": 0.17, "distance_to_the_conduction_bottom_of_the_other_spin_eV": 1.53, "hole_mass_mₑ": "over 50", "hole_masses_by_direction_mₑ": {"at 11° from [110]": "over 50", "at 13° from [1−1−1]": "over 50", "at 13° from [101]": "over 50"}, "hole_density_of_states_mass_mₑ": 15, "effective_density_of_valence_states_at_300_K_per_cm3": 1.4e+21, "valence_top_at": "zone-boundary point k = (0.5, 0, −0.5)", "distance_to_the_next_valence_band_of_its_spin_eV": 0.11, "distance_to_the_valence_top_of_the_other_spin_eV": 0.01}, "structure": {"cell": {"a": 9.342, "b": 9.38, "c": 11.768, "alpha": 95.6, "beta": 105.01, "gamma": 118.98}, "sites": [["Cu", "2i", 0.0001, 0.0875, 0.1322], ["C", "2i", 0.1187, 0.7465, 0.3512], ["C", "2i", 0.1893, 0.863, 0.4757], ["C", "2i", 0.2039, 0.7377, 0.9108], ["C", "2i", 0.2078, 0.6075, 0.8444], ["C", "2i", 0.2778, 0.8132, 0.5761], ["C", "2i", 0.3116, 0.4463, 0.5442], ["C", "2i", 0.313, 0.3059, 0.5682], ["C", "2i", 0.3335, 0.8391, 0.0245], ["C", "2i", 0.3393, 0.5733, 0.8834], ["C", "2i", 0.4032, 0.3827, 0.2882], ["C", "2i", 0.4055, 0.5267, 0.2639], ["C", "2i", 0.4515, 0.3194, 0.6628], ["C", "2i", 0.4561, 0.601, 0.6191], ["C", "2i", 0.4657, 0.8078, 0.063], ["C", "2i", 0.4696, 0.6787, 0.9937], ["O", "2i", 0.013, 0.4199, 0.6422], ["O", "2i", 0.4249, 0.8227, 0.5478], ["N", "2i", 0.0184, 0.3766, 0.2613], ["N", "2i", 0.0631, 0.7408, 0.8411], ["N", "2i", 0.0651, 0.5423, 0.7412], ["N", "2i", 0.2809, 0.2136, 0.237], ["N", "2i", 0.338, 0.126, 0.2901], ["N", "2i", 0.4947, 0.2354, 0.3746], ["H", "2i", 0.0553, 0.7859, 0.2809], ["H", "2i", 0.0844, 0.8675, 0.4972], ["H", "2i", 0.2188, 0.7332, 0.3287], ["H", "2i", 0.1911, 0.6837, 0.5778], ["H", "2i", 0.2043, 0.182, 0.5126], ["H", "2i", 0.2069, 0.4363, 0.4706], ["H", "2i", 0.2817, 0.9897, 0.4726], ["H", "2i", 0.3006, 0.5168, 0.1905], ["H", "2i", 0.3305, 0.9383, 0.0773], ["H", "2i", 0.3384, 0.4721, 0.8296], ["H", "2i", 0.3272, 0.8997, 0.6654], ["H", "2i", 0.4434, 0.2042, 0.6783], ["H", "2i", 0.4197, 0.3352, 0.9717], ["H", "2i", 0.4257, 0.1142, 0.8521], ["Cl", "2i", 0.046, 0.1687, 0.9577], ["Cl", "2i", 0.0929, 0.017, 0.7178]], "relaxed_in": "r²SCAN+rVV10", "starting_structure": "a measured one from the Crystallography Open Database"}, "ground_state": {"method": "r²SCAN+rVV10", "program": "dft", "energy_above_hull_meV_per_atom": 392, "magnetic_order": "ferromagnetic", "kind_of_order_is_decided_in_this_method": false}, "notes_on_the_results": {"notes": ["Electrons, whose edge lies at the zone-boundary point k = (0.5, 0, −0.5): 240 mₑ along c, 7300 at 22° from [110] and 11000 at 6° from [1−10], with a harmonic mean of 670. Their density-of-states mass, that of one band with both spins which would hold as many carriers as all their valleys do, is 11.6 mₑ. At the edge's own wavevector, the next band of its spin lies 0.20 eV higher. Among the states within 0.1 eV of the edge, that vertical distance falls to about 0.17 eV. The other spin's edge lies about 1.53 eV higher.", "Holes, whose edge lies at the zone-boundary point k = (0.5, 0, −0.5): 190 mₑ at 11° from [110], 330 at 13° from [1−1−1] and 440 at 13° from [101], with a harmonic mean of 280. Their density-of-states mass, that of one band with both spins which would hold as many carriers as all their valleys do, is 14.8 mₑ. At the edge's own wavevector, the next band of its spin lies 0.27 eV lower. Among the states within 0.1 eV of the edge, that vertical distance falls to about 0.11 eV. The other spin's edge lies about 0.01 eV lower.", "The gap of these bands, 1.29 eV, is well under HSE06's, 3.05, but HSE06 can overstate the gaps of such compounds, so either may be the nearer.", "The remaining notes are on the crystal's structure and ground state.", "Its volume ends 5% smaller than in the measured structure from which it began. The calculation leaves out thermal and zero-point expansion.", "The magnetic order is undecided, since the lowest states are too close to rank with confidence.", "The gap depends on the order: in r²SCAN+rVV10 and on the same k-points, another state, with opposed spins and no net moment, has a gap that is 0.15 eV wider."], "on_the_method": {"known_error": "We have no test on magnets or on bands as narrow as its electrons' and holes', whose masses depend strongly on the functional, and whose real carriers often hop as small polarons."}}, "run_times": {"this_property": ["r²SCAN+rVV10 single point with band energies, 5 runs (80 atoms, 48 k-points, spin-polarised): from 48 s (bands at 1 k-point) to 4.1 min (bands at 320 k-points) on 16 vCPUs (AMD EPYC), summing to 11 min.", "BoltzTraP2, band interpolation and Boltzmann transport (80 atoms, 9 bands, 42 irreducible k-points): 2 s on 4 vCPUs (AMD EPYC).", "Together these used 3.0 vCPU-hours."]}}